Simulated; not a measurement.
{"material": "amorphous HfZnO₃ on Si", "family": "amorphous insulators on silicon, germanium and other cubic channels", "design": {"channel": "Si", "host": "Hf", "guest": "Zn", "share": 0.5, "nitrogen": 0}, "what": "one cell of amorphous HfZnO₃", "formula": "Hf23Zn23O69", "method": "Quenched from the melt with the learned potential PET-MAD, which also gave the vibrations, and relaxed with its cell in r²SCAN (our DFT code). The gap with vibrations is from one snapshot, so its difference from the gap at rest is noisy. A gap is at Γ. It passes over one filled level for every 20 anions, and up to as many empty ones that are spread over fewer than ten atoms. The optical permittivity is from r²SCAN in VASP.", "check_against_measurements": {"summary": "This method failed its check, against internal photoemission from one group on 12 channels and photoemission from seven groups on silicon. Between channels, a change in the insulator's conduction edge over the channel's valence edge was 0.68 eV off (root mean square), where 0.5 was allowed and predicting no change gives 0.70. A change of insulator was 0.69 eV off for electrons, against 0.64, and 0.87 for holes, against 0.92. Without silica, both were about twice as far off as predicting no change. Against internal photoemission, the conduction edges of insulators other than silica lay 0.5 eV too low on silicon, on average, and 0.5 eV too high on germanium. Barriers for holes were 0.7 eV too high on average, and Al₂O₃'s and HfO₂'s on silicon 0.9 to 2.3 eV too high. Nine of the alloy channels weren't compared, SiGe among them. The channel's gap, which the barrier for electrons subtracts, is unchecked, as are the density, the permittivity and the bonds.", "properties": {}}, "caveats": ["By our own rule, a cell is partly crystallised if its cations' strongest Bragg peak is over half a perfect crystal's. Glassy ones have 0.15 to 0.4 of it, and some lie between.", "The hybrid's gaps of these glasses can miss those of real films by about 2 eV either way. Silica's is 9.9 eV against a measured 8.9 (Afanas'ev and Stesmans, 2000)."], "quench_ps": 15.0, "partly_crystallised": false, "density_g_cm3": 7.761, "optical_permittivity_zz": 4.04, "gap_ev": {"r2scan": 3.369, "hse06": 4.54, "dielectric_dependent_pbe0": 5.253, "dielectric_dependent_pbe0_with_vibrations": 4.939}, "cations": {"Hf": {"anions_around": 6.217, "median_bond_angstrom": 2.107}, "Zn": {"anions_around": 4.13, "median_bond_angstrom": 1.984}}, "largest_force_left_ev_angstrom": 0.036, "structure_from_learned_potential": {"lattice_angstrom": [[11.285, 0.0, 0.0], [0.0, 11.285, 0.0], [0.0, 0.0, 11.285]], "sites_fractional": [["O", 0.6434, 0.7456, 0.1026], ["O", 0.9138, 0.233, 0.8911], ["O", 0.7598, 0.9105, 0.6067], ["O", 0.0917, 0.9543, 0.2772], ["Hf", 0.0185, 0.8878, 0.1353], ["Hf", 0.3789, 0.9043, 0.4542], ["Hf", 0.6089, 0.1123, 0.93], ["Hf", 0.0941, 0.2308, 0.7242], ["O", 0.0068, 0.4792, 0.2966], ["Zn", 0.4178, 0.7817, 0.1999], ["O", 0.6566, 0.6716, 0.5933], ["Zn", 0.9731, 0.4995, 0.7115], ["Zn", 0.7732, 0.3238, 0.8616], ["O", 0.7155, 0.6777, 0.8675], ["Hf", 0.5036, 0.3926, 0.6272], ["Zn", 0.1859, 0.3898, 0.9365], ["Hf", 0.4767, 0.7138, 0.6635], ["O", 0.1832, 0.3372, 0.5894], ["O", 0.7527, 0.0597, 0.0351], ["Hf", 0.2789, 0.2293, 0.4885], ["O", 0.0601, 0.0591, 0.8146], ["Hf", 0.8326, 0.4438, 0.2732], ["O", 0.8471, 0.8692, 0.1798], ["Hf", 0.737, 0.5504, 0.7134], ["O", 0.3623, 0.0778, 0.3792], ["O", 0.3385, 0.3814, 0.3831], ["Hf", 0.2025, 0.9353, 0.6953], ["Zn", 0.8424, 0.607, 0.9639], ["O", 0.1562, 0.8717, 0.0197], ["O", 0.3593, 0.3965, 0.0257], ["O", 0.9456, 0.2167, 0.6316], ["O", 0.8363, 0.478, 0.8438], ["O", 0.6721, 0.3555, 0.6851], ["Hf", 0.6153, 0.0119, 0.6703], ["O", 0.0019, 0.0497, 0.0464], ["O", 0.6976, 0.8136, 0.3642], ["O", 0.5803, 0.8356, 0.7529], ["O", 0.0801, 0.3932, 0.0674], ["O", 0.2378, 0.1238, 0.6531], ["Zn", 0.997, 0.7412, 0.588], ["Zn", 0.6541, 0.2999, 0.1238], ["Zn", 0.7755, 0.8161, 0.7499], ["O", 0.0315, 0.7214, 0.2117], ["Zn", 0.3562, 0.1783, 0.7806], ["O", 0.5873, 0.9241, 0.9743], ["O", 0.2137, 0.9332, 0.5068], ["O", 0.462, 0.7187, 0.4727], ["O", 0.4578, 0.116, 0.0199], ["Zn", 0.2166, 0.0781, 0.2742], ["O", 0.5541, 0.4821, 0.4615], ["Zn", 0.4051, 0.9586, 0.9982], ["Hf", 0.5623, 0.7495, 0.9337], ["Zn", 0.3683, 0.531, 0.131], ["O", 0.455, 0.6076, 0.2602], ["O", 0.3891, 0.7915, 0.0291], ["O", 0.4079, 0.6924, 0.8338], ["O", 0.5117, 0.2471, 0.2163], ["O", 0.0339, 0.9191, 0.6273], ["Zn", 0.6189, 0.5872, 0.1477], ["Hf", 0.6337, 0.6561, 0.4244], ["O", 0.8447, 0.4617, 0.5961], ["Zn", 0.1476, 0.7622, 0.3386], ["O", 0.2133, 0.222, 0.8813], ["Hf", 0.7995, 0.2816, 0.5683], ["O", 0.5459, 0.9625, 0.5074], ["O", 0.2913, 0.9841, 0.8587], ["O", 0.2246, 0.6149, 0.0904], ["O", 0.8844, 0.0493, 0.4046], ["Zn", 0.5179, 0.3662, 0.3346], ["O", 0.5173, 0.5758, 0.0056], ["O", 0.1609, 0.7814, 0.7876], ["O", 0.3699, 0.5408, 0.6051], ["Zn", 0.0688, 0.5175, 0.4448], ["Hf", 0.4221, 0.4961, 0.8773], ["O", 0.2058, 0.6068, 0.3858], ["O", 0.9923, 0.8025, 0.4289], ["Hf", 0.3634, 0.5559, 0.4199], ["O", 0.4125, 0.3498, 0.7759], ["O", 0.7354, 0.0716, 0.7988], ["O", 0.553, 0.5426, 0.7475], ["O", 0.4453, 0.2492, 0.5539], ["Hf", 0.1697, 0.0635, 0.9645], ["Hf", 0.6786, 0.9224, 0.1424], ["Zn", 0.3728, 0.2416, 0.0979], ["Hf", 0.7248, 0.9732, 0.4436], ["Hf", 0.0431, 0.9867, 0.4583], ["Hf", 0.0514, 0.5609, 0.1254], ["O", 0.8324, 0.2827, 0.1654], ["O", 0.0193, 0.6515, 0.9688], ["O", 0.8644, 0.534, 0.1165], ["Zn", 0.211, 0.494, 0.6811], ["Hf", 0.8874, 0.0499, 0.9001], ["O", 0.5072, 0.1016, 0.7776], ["O", 0.1334, 0.1446, 0.4169], ["Zn", 0.873, 0.7477, 0.3111], ["O", 0.8881, 0.6797, 0.7087], ["O", 0.695, 0.1322, 0.5543], ["O", 0.0812, 0.582, 0.5982], ["O", 0.3048, 0.8251, 0.3158], ["O", 0.8051, 0.3103, 0.3955], ["Hf", 0.2407, 0.7212, 0.9407], ["Zn", 0.8245, 0.1646, 0.2893], ["O", 0.6504, 0.444, 0.2231], ["O", 0.6394, 0.2865, 0.9559], ["O", 0.2511, 0.5424, 0.8594], ["Zn", 0.952, 0.2908, 0.0449], ["O", 0.8829, 0.8753, 0.8776], ["O", 0.684, 0.0577, 0.2807], ["Zn", 0.5042, 0.0866, 0.278], ["Zn", 0.9981, 0.7601, 0.8348], ["O", 0.0839, 0.3969, 0.7866], ["O", 0.7883, 0.5986, 0.3565], ["O", 0.5108, 0.9262, 0.214], ["O", 0.3621, 0.8494, 0.6384], ["O", 0.2392, 0.1308, 0.1176]]}, "structure_after_r2scan": {"lattice_angstrom": [[11.484, -0.13, -0.042], [-0.13, 11.046, 0.265], [-0.042, 0.265, 11.331]], "sites_fractional": [["O", 0.6435, 0.7462, 0.1025], ["O", 0.926, 0.2363, 0.9038], ["O", 0.7567, 0.9143, 0.6135], ["O", 0.0916, 0.9503, 0.2673], ["Hf", 0.0152, 0.884, 0.1287], ["Hf", 0.3794, 0.9024, 0.4499], ["Hf", 0.6138, 0.1198, 0.9254], ["Hf", 0.0922, 0.2344, 0.7124], ["O", 0.007, 0.4713, 0.301], ["Zn", 0.41, 0.7845, 0.1962], ["O", 0.6596, 0.6729, 0.5975], ["Zn", 0.9694, 0.5065, 0.7122], ["Zn", 0.7987, 0.3352, 0.9122], ["O", 0.7132, 0.6815, 0.8687], ["Hf", 0.4951, 0.3931, 0.6321], ["Zn", 0.1728, 0.3867, 0.9329], ["Hf", 0.4792, 0.7144, 0.6646], ["O", 0.1595, 0.3384, 0.5543], ["O", 0.7559, 0.0604, 0.0299], ["Hf", 0.2738, 0.2314, 0.477], ["O", 0.0532, 0.0618, 0.8103], ["Hf", 0.8352, 0.4467, 0.2745], ["O", 0.8471, 0.8683, 0.1774], ["Hf", 0.7303, 0.5458, 0.7205], ["O", 0.3633, 0.0794, 0.3741], ["O", 0.3434, 0.383, 0.3766], ["Hf", 0.2057, 0.9339, 0.6839], ["Zn", 0.8468, 0.6186, 0.9642], ["O", 0.1502, 0.8728, 0.0123], ["O", 0.3539, 0.3948, 0.0297], ["O", 0.9343, 0.2215, 0.6429], ["O", 0.8414, 0.487, 0.8487], ["O", 0.6611, 0.3614, 0.6812], ["Hf", 0.6123, 0.0152, 0.6703], ["O", 0.0049, 0.0592, 0.0463], ["O", 0.7009, 0.8171, 0.3666], ["O", 0.5754, 0.8383, 0.7542], ["O", 0.081, 0.382, 0.0728], ["O", 0.2292, 0.1282, 0.6447], ["Zn", 0.9955, 0.7385, 0.5841], ["Zn", 0.6555, 0.2933, 0.1346], ["Zn", 0.7822, 0.8175, 0.7553], ["O", 0.0316, 0.7159, 0.2089], ["Zn", 0.3551, 0.1746, 0.7741], ["O", 0.586, 0.9286, 0.9745], ["O", 0.2159, 0.9327, 0.4992], ["O", 0.4685, 0.7193, 0.4714], ["O", 0.4673, 0.12, 0.0161], ["Zn", 0.2207, 0.0729, 0.2646], ["O", 0.5476, 0.4828, 0.464], ["Zn", 0.4059, 0.9649, 0.9831], ["Hf", 0.5613, 0.7519, 0.9337], ["Zn", 0.3635, 0.5234, 0.136], ["O", 0.4524, 0.6058, 0.2569], ["O", 0.3848, 0.7948, 0.0253], ["O", 0.4078, 0.6911, 0.8339], ["O", 0.5085, 0.2486, 0.2177], ["O", 0.0387, 0.9192, 0.62], ["Zn", 0.6104, 0.585, 0.1521], ["Hf", 0.6373, 0.6555, 0.4306], ["O", 0.8383, 0.4697, 0.6034], ["Zn", 0.1436, 0.7501, 0.3378], ["O", 0.2086, 0.2255, 0.8693], ["Hf", 0.7923, 0.2886, 0.577], ["O", 0.5452, 0.9598, 0.509], ["O", 0.291, 0.9923, 0.8479], ["O", 0.2248, 0.6119, 0.0975], ["O", 0.8859, 0.0453, 0.4104], ["Zn", 0.5168, 0.3705, 0.3322], ["O", 0.5159, 0.5744, 0.0076], ["O", 0.1637, 0.7807, 0.7853], ["O", 0.3646, 0.5419, 0.6056], ["Zn", 0.0863, 0.4783, 0.4566], ["Hf", 0.4179, 0.4955, 0.8823], ["O", 0.2039, 0.5924, 0.386], ["O", 0.994, 0.7985, 0.4229], ["Hf", 0.3636, 0.5625, 0.4177], ["O", 0.4097, 0.3488, 0.7842], ["O", 0.7359, 0.0763, 0.7946], ["O", 0.5479, 0.5438, 0.7504], ["O", 0.4278, 0.2486, 0.5658], ["Hf", 0.167, 0.0632, 0.9549], ["Hf", 0.68, 0.9225, 0.1449], ["Zn", 0.3785, 0.2359, 0.0943], ["Hf", 0.7224, 0.9748, 0.4475], ["Hf", 0.0461, 0.9821, 0.4461], ["Hf", 0.0544, 0.5509, 0.1293], ["O", 0.8363, 0.2831, 0.1698], ["O", 0.0328, 0.6497, 0.9683], ["O", 0.8702, 0.5385, 0.1161], ["Zn", 0.2086, 0.524, 0.6889], ["Hf", 0.8854, 0.0551, 0.8927], ["O", 0.5105, 0.1055, 0.7757], ["O", 0.1364, 0.1434, 0.3982], ["Zn", 0.8746, 0.7447, 0.3096], ["O", 0.8917, 0.6858, 0.7128], ["O", 0.6893, 0.1371, 0.5492], ["O", 0.08, 0.5856, 0.5943], ["O", 0.3031, 0.8144, 0.319], ["O", 0.8075, 0.3136, 0.4044], ["Hf", 0.2361, 0.7199, 0.9437], ["Zn", 0.827, 0.1693, 0.3017], ["O", 0.6534, 0.4401, 0.2286], ["O", 0.6487, 0.2933, 0.9653], ["O", 0.2482, 0.5428, 0.8651], ["Zn", 0.9718, 0.2484, 0.0718], ["O", 0.8899, 0.8732, 0.8911], ["O", 0.6863, 0.0611, 0.28], ["Zn", 0.5075, 0.0832, 0.277], ["Zn", 0.0026, 0.7647, 0.8321], ["O", 0.09, 0.4023, 0.7706], ["O", 0.7847, 0.5972, 0.3572], ["O", 0.515, 0.9211, 0.2201], ["O", 0.3609, 0.8467, 0.6331], ["O", 0.2464, 0.1196, 0.1049]]}, "run_times": ["r²SCAN and HSE06 on the channel's crystal in our DFT code (8 atoms): 26 s on 16 vCPUs (Intel Xeon).", "melt, quench and vibrations of the glass with PET-MAD, 6 runs (115 atoms): 2,592 to 3,859 s each on 4 vCPUs (AMD EPYC).", "r²SCAN relaxation of the glass in our DFT code, 6 runs (115 atoms): 152 to 586 s each on 16 vCPUs (AMD EPYC, Intel Xeon).", "levels of the glass in our DFT code, once with HSE06 and twice with dielectric-dependent PBE0, 6 runs (115 atoms): 566 to 1,072 s each on 16 vCPUs (AMD EPYC, Intel Xeon).", "melt and quench of the insulator on the channel with PET-MAD, 10 runs (229 atoms): 698 to 1,132 s each on 16 vCPUs (AMD EPYC, Intel Xeon).", "r²SCAN relaxation of the stack in our DFT code, 10 runs (229 atoms): 133 to 486 s each on 16 vCPUs (AMD EPYC, Intel Xeon)."]}